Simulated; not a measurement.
{"formula": "Nb5Pd4As4", "space_group": "I4/m", "property": "plasma frequency and Fermi velocity", "method": {"name": "r²SCAN", "program": "The DFT code and BoltzTraP2 26.3.1", "known_error": "In our tests on 28 metals, its plasma frequencies missed the measured ones by 13% in the median and were mostly too high, most of all in the magnets Fe and FeSn, at 1.7 and 2.6 times the measured."}, "notes": ["BoltzTraP2 interpolated the bands from 404 irreducible k-points. The sums over the Fermi surface are at 300 K, without spin–orbit coupling. The plasma frequency is Drude's, unscreened. All electrons are taken to have one mean free path λ, which isn't calculated. Correlations that make electrons heavier are left out."], "structure": {"cell": {"a": 10.549, "c": 3.78}, "sites": [["Nb", "2a", 0, 0, 0], ["Nb", "8h", 0.3119, 0.3819, 0], ["Pd", "8h", 0.1112, 0.5963, 0], ["As", "8h", 0.0659, 0.2444, 0]], "relaxed_in": "r²SCAN", "starting_structure": "a measured one from the Crystallography Open Database"}, "values": {"plasma_frequency_eV": 2.42, "rms_fermi_velocity_1e5_m_per_s": 2.93, "resistivity_times_mean_free_path_1e-16_ohm_m2": 26.2, "lowest_plasma_frequency_eV": 2.28, "highest_plasma_frequency_eV": 2.67, "resistivity_times_mean_free_path_along_best_axis_1e-16_ohm_m2": 21.4, "resistivity_times_mean_free_path_along_worst_axis_1e-16_ohm_m2": 29.5}, "ground_state": {"method": "r²SCAN", "program": "dft", "energy_above_hull_meV_per_atom": 77, "magnetic_order": "none"}, "notes_on_the_results": {"notes": ["The plasma frequency is 2.28 eV in the ab plane and 2.67 along c, with a root mean square of 2.42. On their own k-mesh, these sums have 0.42 states per eV and atom at the Fermi level.", "The resistivity times λ is 29.5 × 10⁻¹⁶ Ω m² in the ab plane and 21.4 along c, with a harmonic mean of 26.2."]}, "run_times": {"this_property": ["r²SCAN single point with band energies, 5 runs (13 atoms, 324 k-points): from 11 s (bands at 56 k-points) to 24 s (bands at 320 k-points) on 16 vCPUs (AMD EPYC), summing to 95 s.", "BoltzTraP2, band interpolation and Boltzmann transport, 3 runs (13 atoms, 6 bands): from 3 s (56 irreducible k-points) to 3 s (404 irreducible k-points) on 4 vCPUs (AMD EPYC), summing to 9 s.", "Together these used 26 vCPU-minutes."]}}